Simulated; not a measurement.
{"material": "amorphous Sm₁O₁.₀₉N₀.₂₇ on monolayer MoSe₂", "family": "amorphous insulators on monolayer channels", "design": {"channel": "MoSe2", "host": "Sm", "guest": null, "share": 0.2, "nitrogen": 0.2}, "what": "one periodic stack of partly crystallised Sm₁O₁.₀₉N₀.₂₇ and monolayer MoSe₂, with two interfaces", "formula": "Mo12Sm48H8N14O55Se24", "method": "A stack is periodic, with one perfect trigonal prismatic sheet of 12 formula units between the two faces of a film of the insulator. The film was melted and quenched alone by the learned potential PET-MAD, with every mass set to 25 u, and four hydrogens on each face, which extra anions balance (two H₂O in an oxide). Restraints kept it within 21 Å, the anions apart, and each hydrogen on an anion near its face. That potential, with D3's dispersion, laid the sheet on the film and set the stack's height. Then r²SCAN+rVV10 relaxed its atoms for up to about eight steps at Γ, and r²SCAN at one other k-point lined up the sheet and the film's middle by the potentials at their atoms. The insulator's edges are medians over 6 cells of the glass alone, which PET-MAD quenched and r²SCAN relaxed. They are from PBE0 with 1/ε∞ of exact exchange, in one snapshot of PET-MAD's zero-point and 300 K vibrations. The sheet is cut from the 2H crystal, as r²SCAN+rVV10 relaxes that. Its edges are the free sheet's in HSE06, each moved as spin–orbit coupling moves r²SCAN's. The code is our DFT code, but for the crystal, the spin–orbit shifts and the glass's ε∞, which are VASP's.", "check_against_measurements": {"summary": "This method failed its check, against 20 barriers for holes by photoemission on MoS₂ and WS₂ of one or more layers. A change of insulator was 1.31 eV off (root mean square), where 0.5 was allowed and predicting no change gives 1.28. The values were 1.0 eV off, and the worst, one each of TiO₂ and ZnO, 2.5 eV. Three changes of channel on silica were 0.95 eV off, against 0.57. Six conduction edges by internal photoemission were from 0.4 eV too low to 1.4 eV too high. These figures are from before hydrogen was tethered to the anions in the melt. The channel's gap, which the barrier for electrons subtracts, is unchecked, as are the density, the permittivity and the bonds.", "properties": {}}, "known_limit": "Where our DFT code holds a lanthanide's 4f shell in the core, it uses pslibrary's PAW files with an added f projector. That projector was set by agreement with VASP, so a repeat in VASP isn't wholly independent.", "caveats": ["The barriers rest on the dipoles of the film's faces, which the potential and the assumed amount of hydrogen set, and the standard errors leave that out. The potential feels no long-range field, and nothing keeps a film unpolarised. So a stack's barriers are for the film's middle, between faces whose own can differ by 2 eV. An insulator that is grown on a sheet may meet it quite differently, and its screening of the sheet's gap isn't included.", "A stack has a gap if r²SCAN gives it over 0.3 eV at its one k-point. The others are averaged in, and the mean is unsound if they are the majority.", "The learned potential treated Sm as Y. DFT has Sm with its 4f shell in the core, so the edges leave out any 4f levels.", "By our own rule, a cell is partly crystallised if its cations' strongest Bragg peak is over half a perfect crystal's. Glassy ones have 0.15 to 0.4 of it, and some lie between.", "The hybrid's gaps of these glasses can miss those of real films by about 2 eV either way. Silica's is 9.9 eV against a measured 8.9 (Afanas'ev and Stesmans, 2000).", "The quick quench leaves defects in some films, such as molecules of water, or silicon with under four anions."], "this_stack": {"electron_barrier_ev": null, "hole_barrier_ev": null, "r2scan_gap_at_one_k_point_ev": 0.17}, "mean_of_all_stacks": {"electron_barrier_ev": null, "hole_barrier_ev": null, "percent_with_a_gap": 31.25}, "partly_crystallised": true, "strongest_bragg_peak_of_the_cations": 0.561, "closest_pair_across_without_hydrogen": {"atoms": "Se–N", "angstrom": 3.01}, "hydrogens_on_no_anion": 0, "quench_ps": 14.1, "structure_from_learned_potential": {"lattice_angstrom": [[11.46, 0.0, 0.0], [-5.73, 9.924, 0.0], [0.0, 0.0, 25.69]], "sites_fractional": [["Mo", 0.1683, 0.6793, 0.0575], ["Se", 0.8392, 0.3476, 0.9949], ["Se", 0.839, 0.3484, 0.1231], ["Mo", 0.3364, 0.0155, 0.0572], ["Se", 0.0024, 0.6808, 0.9935], ["Se", 0.0044, 0.6818, 0.1231], ["Mo", 0.1717, 0.1829, 0.0593], ["Se", 0.8366, 0.8483, 0.9945], ["Se", 0.8374, 0.8475, 0.1235], ["Mo", 0.3362, 0.514, 0.0588], ["Se", 0.0045, 0.181, 0.9949], ["Se", 0.0041, 0.1813, 0.1238], ["Mo", 0.5033, 0.8486, 0.0572], ["Se", 0.1704, 0.513, 0.9937], ["Se", 0.1707, 0.5165, 0.1236], ["Mo", 0.5038, 0.3495, 0.059], ["Se", 0.1695, 0.0158, 0.9938], ["Se", 0.17, 0.0141, 0.1223], ["Mo", 0.6711, 0.6821, 0.059], ["Se", 0.3376, 0.3482, 0.9943], ["Se", 0.3378, 0.3494, 0.1241], ["Mo", 0.838, 0.0146, 0.0593], ["Se", 0.5039, 0.6805, 0.994], ["Se", 0.5029, 0.6838, 0.1214], ["Mo", 0.6721, 0.1818, 0.0586], ["Se", 0.3361, 0.8478, 0.9927], ["Se", 0.3344, 0.8474, 0.1199], ["Mo", 0.8387, 0.5152, 0.0589], ["Se", 0.5063, 0.184, 0.994], ["Se", 0.5044, 0.1815, 0.1217], ["Mo", 0.0033, 0.8475, 0.0585], ["Se", 0.6709, 0.515, 0.9946], ["Se", 0.672, 0.515, 0.1232], ["Mo", 0.0062, 0.3484, 0.0592], ["Se", 0.6724, 0.0158, 0.9937], ["Se", 0.6684, 0.0135, 0.1227], ["Sm", 0.8896, 0.5661, 0.5271], ["N", 0.0471, 0.1928, 0.5641], ["O", 0.0177, 0.4608, 0.5818], ["Sm", 0.3816, 0.3233, 0.4154], ["Sm", 0.0603, 0.916, 0.3864], ["Sm", 0.3558, 0.8033, 0.7069], ["Sm", 0.0749, 0.3528, 0.3616], ["O", 0.1064, 0.0581, 0.3158], ["Sm", 0.805, 0.1808, 0.5532], ["Sm", 0.8981, 0.399, 0.6544], ["O", 0.3553, 0.3258, 0.7051], ["Sm", 0.5576, 0.9006, 0.4978], ["O", 0.1797, 0.8513, 0.4339], ["O", 0.7315, 0.8398, 0.7847], ["N", 0.5765, 0.0641, 0.552], ["O", 0.5252, 0.5542, 0.4305], ["Sm", 0.1534, 0.4062, 0.5433], ["N", 0.0133, 0.5651, 0.2635], ["Sm", 0.7352, 0.0557, 0.3565], ["N", 0.5902, 0.4102, 0.7887], ["N", 0.5525, 0.5835, 0.2403], ["Sm", 0.5152, 0.5404, 0.5176], ["O", 0.4412, 0.8537, 0.7894], ["O", 0.4482, 0.0917, 0.7315], ["Sm", 0.5162, 0.3872, 0.641], ["Sm", 0.2517, 0.0389, 0.691], ["N", 0.9873, 0.6277, 0.661], ["Sm", 0.1432, 0.9044, 0.5107], ["N", 0.2073, 0.3836, 0.8148], ["Sm", 0.3065, 0.0874, 0.2986], ["O", 0.1466, 0.5796, 0.3652], ["O", 0.8973, 0.101, 0.7444], ["Sm", 0.6494, 0.2856, 0.7425], ["N", 0.8508, 0.32, 0.3475], ["O", 0.1854, 0.5798, 0.7414], ["O", 0.1873, 0.0669, 0.7762], ["Sm", 0.9963, 0.1317, 0.4692], ["O", 0.6637, 0.3188, 0.6576], ["O", 0.3445, 0.1242, 0.3864], ["O", 0.6489, 0.6199, 0.6647], ["O", 0.9418, 0.1356, 0.3879], ["O", 0.8942, 0.7361, 0.3656], ["Sm", 0.5813, 0.7666, 0.6301], ["N", 0.3857, 0.7767, 0.4408], ["O", 0.226, 0.8668, 0.329], ["Sm", 0.5848, 0.7832, 0.2741], ["Sm", 0.839, 0.3339, 0.4378], ["Sm", 0.648, 0.6271, 0.7553], ["O", 0.5721, 0.9261, 0.6842], ["O", 0.3105, 0.902, 0.6403], ["Sm", 0.2821, 0.2266, 0.5609], ["Sm", 0.164, 0.6937, 0.6091], ["Sm", 0.639, 0.4478, 0.2563], ["Sm", 0.6309, 0.3013, 0.859], ["O", 0.1984, 0.846, 0.7386], ["O", 0.3745, 0.1666, 0.6251], ["O", 0.3225, 0.1052, 0.5077], ["Sm", 0.1541, 0.6516, 0.4458], ["Sm", 0.607, 0.2679, 0.3535], ["N", 0.4493, 0.3122, 0.2979], ["O", 0.9633, 0.7856, 0.5693], ["Sm", 0.5458, 0.2163, 0.5048], ["O", 0.6162, 0.1108, 0.4227], ["Sm", 0.3368, 0.4282, 0.2818], ["N", 0.0001, 0.945, 0.4691], ["O", 0.8806, 0.7324, 0.7431], ["O", 0.5938, 0.3514, 0.4308], ["O", 0.6169, 0.829, 0.3574], ["O", 0.0302, 0.9766, 0.6811], ["O", 0.291, 0.4123, 0.368], ["O", 0.4356, 0.8297, 0.2335], ["O", 0.7135, 0.015, 0.272], ["O", 0.3814, 0.6374, 0.3041], ["O", 0.0406, 0.3667, 0.4644], ["O", 0.697, 0.2876, 0.2433], ["Sm", 0.2862, 0.4732, 0.6826], ["Sm", 0.4293, 0.6513, 0.3881], ["Sm", 0.5707, 0.0704, 0.2393], ["O", 0.1833, 0.7294, 0.8355], ["O", 0.0643, 0.3316, 0.6831], ["O", 0.8032, 0.8954, 0.6182], ["Sm", 0.8897, 0.7594, 0.6519], ["Sm", 0.3274, 0.9686, 0.8052], ["O", 0.788, 0.0219, 0.4977], ["Sm", 0.9392, 0.5718, 0.3423], ["Sm", 0.0077, 0.3177, 0.7637], ["O", 0.6787, 0.171, 0.8057], ["N", 0.4032, 0.1632, 0.8556], ["Sm", 0.7341, 0.5878, 0.4164], ["Sm", 0.2263, 0.6997, 0.2869], ["O", 0.1265, 0.699, 0.527], ["Sm", 0.8189, 0.8442, 0.532], ["N", 0.9137, 0.5501, 0.4413], ["Sm", 0.9601, 0.9491, 0.7632], ["O", 0.444, 0.6118, 0.7448], ["O", 0.7177, 0.4859, 0.3344], ["Sm", 0.3836, 0.9527, 0.3947], ["Sm", 0.9184, 0.3525, 0.2549], ["Sm", 0.0184, 0.6438, 0.7474], ["O", 0.5233, 0.3678, 0.5542], ["O", 0.7955, 0.1728, 0.6355], ["O", 0.3435, 0.4339, 0.5997], ["Sm", 0.3471, 0.2853, 0.7906], ["O", 0.1076, 0.3442, 0.279], ["O", 0.3579, 0.0325, 0.2233], ["O", 0.8199, 0.461, 0.8833], ["O", 0.7723, 0.3376, 0.5194], ["O", 0.8848, 0.4075, 0.7418], ["N", 0.5807, 0.7481, 0.5451], ["O", 0.7395, 0.6287, 0.5035], ["O", 0.2964, 0.3555, 0.4908], ["Sm", 0.5324, 0.0807, 0.6338], ["Sm", 0.6615, 0.9795, 0.7666], ["Sm", 0.9498, 0.1105, 0.6488], ["Sm", 0.3131, 0.6204, 0.8056], ["O", 0.3357, 0.6652, 0.641], ["O", 0.5085, 0.0613, 0.3193], ["H", 0.0495, 0.094, 0.3064], ["H", 0.3078, 0.0183, 0.1917], ["H", 0.5517, 0.5963, 0.2009], ["H", 0.4118, 0.8081, 0.1973], ["H", 0.1363, 0.7039, 0.8683], ["H", 0.3406, 0.1387, 0.8873], ["H", 0.8803, 0.5173, 0.91], ["H", 0.178, 0.3446, 0.8518]]}, "structure_after_r2scan": {"lattice_angstrom": [[11.46, 0.0, 0.0], [-5.73, 9.924, 0.0], [0.0, 0.0, 25.69]], "sites_fractional": [["Mo", 0.1906, 0.677, 0.0413], ["Se", 0.8571, 0.3433, 0.9784], ["Se", 0.8624, 0.346, 0.1083], ["Mo", 0.3584, 0.0123, 0.0416], ["Se", 0.0224, 0.677, 0.9784], ["Se", 0.026, 0.678, 0.1077], ["Mo", 0.1924, 0.1792, 0.0417], ["Se", 0.8581, 0.8455, 0.9774], ["Se", 0.8572, 0.8437, 0.1075], ["Mo", 0.3576, 0.5112, 0.0412], ["Se", 0.0249, 0.1777, 0.9773], ["Se", 0.026, 0.179, 0.1068], ["Mo", 0.5256, 0.8459, 0.0409], ["Se", 0.1915, 0.5117, 0.976], ["Se", 0.1928, 0.5126, 0.1069], ["Mo", 0.5246, 0.344, 0.0433], ["Se", 0.1903, 0.0102, 0.9772], ["Se", 0.1907, 0.012, 0.1062], ["Mo", 0.692, 0.6782, 0.042], ["Se", 0.3602, 0.3447, 0.977], ["Se", 0.3575, 0.3459, 0.1073], ["Mo", 0.8585, 0.0113, 0.0426], ["Se", 0.5255, 0.6781, 0.9764], ["Se", 0.5242, 0.6789, 0.105], ["Mo", 0.6929, 0.1785, 0.0445], ["Se", 0.3583, 0.8454, 0.9763], ["Se", 0.357, 0.8439, 0.1047], ["Mo", 0.8585, 0.5105, 0.0433], ["Se", 0.5272, 0.1785, 0.9788], ["Se", 0.5234, 0.1767, 0.1081], ["Mo", 0.0232, 0.8438, 0.0424], ["Se", 0.6916, 0.5101, 0.9784], ["Se", 0.6918, 0.5121, 0.108], ["Mo", 0.0266, 0.3457, 0.0419], ["Se", 0.6936, 0.0147, 0.9776], ["Se", 0.6907, 0.0094, 0.1078], ["Sm", 0.8857, 0.565, 0.5275], ["N", 0.0383, 0.2103, 0.5762], ["O", 0.983, 0.4587, 0.5884], ["Sm", 0.3664, 0.3086, 0.4257], ["Sm", 0.0504, 0.9434, 0.3865], ["Sm", 0.3263, 0.8003, 0.7228], ["Sm", 0.0807, 0.3464, 0.3563], ["O", 0.0913, 0.0507, 0.3015], ["Sm", 0.8072, 0.1968, 0.562], ["Sm", 0.8852, 0.4067, 0.6688], ["O", 0.3419, 0.3112, 0.7193], ["Sm", 0.5581, 0.9096, 0.4988], ["O", 0.1689, 0.8524, 0.4303], ["O", 0.7148, 0.8451, 0.806], ["N", 0.5621, 0.0639, 0.558], ["O", 0.5113, 0.5473, 0.4327], ["Sm", 0.1529, 0.4333, 0.5558], ["N", 0.0162, 0.56, 0.2546], ["Sm", 0.7363, 0.0518, 0.3537], ["N", 0.5842, 0.4229, 0.8069], ["N", 0.5653, 0.5711, 0.2238], ["Sm", 0.5088, 0.5492, 0.5201], ["O", 0.4221, 0.8498, 0.8076], ["O", 0.4373, 0.0783, 0.7487], ["Sm", 0.504, 0.3968, 0.6495], ["Sm", 0.245, 0.0569, 0.7072], ["N", 0.9849, 0.6375, 0.6796], ["Sm", 0.1503, 0.9085, 0.5101], ["N", 0.1783, 0.3773, 0.838], ["Sm", 0.2908, 0.0643, 0.2877], ["O", 0.1623, 0.5783, 0.3591], ["O", 0.8793, 0.1018, 0.7598], ["Sm", 0.6251, 0.286, 0.7557], ["N", 0.8539, 0.311, 0.3391], ["O", 0.1627, 0.5744, 0.7639], ["O", 0.1831, 0.0806, 0.7988], ["Sm", 0.0079, 0.1525, 0.4768], ["O", 0.6486, 0.3227, 0.6686], ["O", 0.3371, 0.1244, 0.3765], ["O", 0.6326, 0.6268, 0.6791], ["O", 0.9553, 0.1276, 0.3902], ["O", 0.8967, 0.7507, 0.3621], ["Sm", 0.565, 0.7686, 0.6387], ["N", 0.386, 0.776, 0.4393], ["O", 0.2259, 0.8512, 0.3221], ["Sm", 0.6095, 0.7756, 0.268], ["Sm", 0.8299, 0.3277, 0.4342], ["Sm", 0.6333, 0.6348, 0.7724], ["O", 0.5529, 0.9189, 0.6978], ["O", 0.2942, 0.9101, 0.6553], ["Sm", 0.2628, 0.2267, 0.569], ["Sm", 0.1418, 0.712, 0.6173], ["Sm", 0.6606, 0.4424, 0.2416], ["Sm", 0.6452, 0.3335, 0.8742], ["O", 0.176, 0.8541, 0.7591], ["O", 0.362, 0.1681, 0.6326], ["O", 0.3107, 0.1306, 0.4999], ["Sm", 0.1501, 0.6403, 0.4446], ["Sm", 0.5904, 0.2656, 0.3485], ["N", 0.4621, 0.287, 0.277], ["O", 0.9753, 0.7877, 0.5802], ["Sm", 0.5383, 0.2206, 0.5096], ["O", 0.6128, 0.104, 0.4213], ["Sm", 0.3458, 0.4134, 0.2738], ["N", 0.9987, 0.9519, 0.4761], ["O", 0.8642, 0.7399, 0.7589], ["O", 0.5848, 0.3492, 0.4293], ["O", 0.6241, 0.8169, 0.3535], ["O", 0.0173, 0.9828, 0.6992], ["O", 0.3017, 0.3955, 0.3612], ["O", 0.4654, 0.8184, 0.2182], ["O", 0.7237, 0.0129, 0.2664], ["O", 0.3947, 0.6295, 0.2935], ["O", 0.0384, 0.3834, 0.4671], ["O", 0.7113, 0.2781, 0.217], ["Sm", 0.2635, 0.4699, 0.6999], ["Sm", 0.4226, 0.644, 0.3827], ["Sm", 0.5721, 0.061, 0.2324], ["O", 0.1655, 0.7353, 0.8553], ["O", 0.0392, 0.3344, 0.7011], ["O", 0.7957, 0.8981, 0.6283], ["Sm", 0.88, 0.7639, 0.6675], ["Sm", 0.3124, 0.9715, 0.826], ["O", 0.7935, 0.0376, 0.5038], ["Sm", 0.9522, 0.5891, 0.3365], ["Sm", 0.9743, 0.3181, 0.7866], ["O", 0.684, 0.1897, 0.8228], ["N", 0.4069, 0.1875, 0.8756], ["Sm", 0.7303, 0.5945, 0.4134], ["Sm", 0.2399, 0.7005, 0.2727], ["O", 0.1242, 0.6893, 0.5277], ["Sm", 0.8217, 0.8525, 0.5405], ["N", 0.9048, 0.5493, 0.4367], ["Sm", 0.9508, 0.957, 0.784], ["O", 0.4135, 0.5865, 0.7673], ["O", 0.7208, 0.4887, 0.3271], ["Sm", 0.3795, 0.946, 0.3908], ["Sm", 0.9214, 0.3373, 0.2484], ["Sm", 0.993, 0.6407, 0.7749], ["O", 0.5141, 0.3734, 0.5604], ["O", 0.7713, 0.169, 0.6469], ["O", 0.332, 0.4369, 0.6117], ["Sm", 0.3365, 0.304, 0.81], ["O", 0.1151, 0.3273, 0.2717], ["O", 0.3342, 0.969, 0.2159], ["O", 0.8691, 0.5039, 0.8665], ["O", 0.7642, 0.3392, 0.5179], ["O", 0.8581, 0.4105, 0.7564], ["N", 0.577, 0.7574, 0.5512], ["O", 0.7377, 0.6379, 0.5051], ["O", 0.2733, 0.3613, 0.4984], ["Sm", 0.5238, 0.0826, 0.6436], ["Sm", 0.6422, 0.9837, 0.7821], ["Sm", 0.9325, 0.1135, 0.6642], ["Sm", 0.2931, 0.6187, 0.8305], ["O", 0.304, 0.6573, 0.6538], ["O", 0.5159, 0.0508, 0.3148], ["H", 0.0688, 0.1175, 0.2892], ["H", 0.2978, 0.9817, 0.1838], ["H", 0.5312, 0.599, 0.192], ["H", 0.4412, 0.7994, 0.182], ["H", 0.1219, 0.7092, 0.8887], ["H", 0.3167, 0.1518, 0.8949], ["H", 0.923, 0.5618, 0.8944], ["H", 0.1395, 0.3123, 0.8692]]}, "definitions": "The barrier for holes is the channel's valence edge less the insulator's, and that for electrons is the insulator's conduction edge less the channel's. By our own rule, the glass's valence edge passes over one filled level for every 20 anions, which in oxides usually puts it 0.2 to 0.7 eV under the highest, and with nitrogen can put it further. Its conduction edge passes over up to as many empty levels that are spread over fewer than ten atoms.", "notes_on_the_results": {"why_null": "Most of this design's stacks have no gap, so charge can cross their interfaces and pin the line-up. The mean barriers are left null, as are those of each stack with no gap."}, "run_times": ["r²SCAN and HSE06 on the channel in our DFT code, 2 runs (3 to 12 atoms): 10 to 58 s each on 16 vCPUs (AMD EPYC).", "melt, quench and vibrations of the glass with PET-MAD, 6 runs (97 atoms): 1,543 to 2,017 s each on 4 vCPUs (AMD EPYC).", "r²SCAN relaxation of the glass in our DFT code, 6 runs (97 atoms): 235 to 1,047 s each on 16 vCPUs (AMD EPYC, Intel Xeon).", "levels of the glass in our DFT code, once with HSE06 and twice with dielectric-dependent PBE0, 6 runs (97 atoms): 273 to 784 s each on 16 vCPUs (AMD EPYC, Intel Xeon).", "melt and quench of the film with PET-MAD, 16 runs (125 atoms): 688 to 2,457 s each on 4 vCPUs (AMD EPYC, Intel Xeon).", "relaxation of the sheet on the film with PET-MAD and D3, 16 runs (161 atoms): 268 to 718 s each on 4 vCPUs (AMD EPYC).", "r²SCAN+rVV10 relaxation of the stack in our DFT code, 16 runs (161 atoms): 120 to 409 s each on 16 vCPUs (AMD EPYC, Intel Xeon)."]}